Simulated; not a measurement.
{"molecule": "ZnF(acac)", "what": "The cross section and rate for the ionisation of (acetylacetonato)fluorozinc by electrons, with its polarisability, in the gas", "formula": "C5H7FO2Zn", "ligands": {"acac": "acetylacetonato"}, "about": "Each species is calculated as one molecule in vacuum, in its lowest form found. Molecules are chosen to fill series, and some have never been made.", "series": ["The ions of MF(acac), in the gas", "The ions of Zn(acac)X, in the gas", "The ions of ZnFX, in the gas", "The ions of ZnF₂₋ₙ(acac)ₙ, in the gas"], "method": {"structure": "The lowest form found of the neutral, a singlet, from starts that the learned potential OrbMol-v2 proposed. It was relaxed in ωB97X-D3(BJ), in PySCF.", "cross_section": "The binary-encounter-Bethe (BEB) model of Kim and Rudd (Phys. Rev. A 50, 3954), a formula with no fitted constant, on the binding and kinetic energies of Hartree–Fock orbitals from PySCF 2.15.1. Those are in def2-TZVP. The level with the largest share (99%) of the orbital that ωB97X-D3(BJ)'s ion lacks is moved to ωB97M-V's vertical ionisation energy, as is any that lies above that, and the others keep Hartree–Fock's energies, which are often too deep. The rates depend strongly on those levels, so they're rougher than the peak. It's the total over all the ions that a collision gives, but leaves out excitation followed by autoionisation. Orbitals of like energies are listed together. Atoms beyond Ne have that basis uncontracted, and SBKJC core potentials, after Huo and Kim (Chem. Phys. Lett. 319, 576). Ionisation from those cores is left out.", "on_G₀W₀'s_levels": "The same sum, on ωB97X-D3(BJ)'s orbitals in that basis, with their binding energies from PySCF's G₀W₀ (density-fitted, by analytic continuation), and with no level moved. Each estimates a band of the photoelectron spectrum, without spin–orbit coupling, though beyond about 20 eV a real band often breaks up into satellites. Levels that DFT puts deeper than 40 eV only keep DFT's energies, and are marked so. A level's make-up is Löwdin's, in the free atoms' orbitals.", "dipole_and_polarisability": "ωB97M-V without its VV10 term, in PySCF, with all electrons in x2c-TZVPPall and diffuse functions. The polarisability is the electronic part alone, from the dipole in small static fields."}, "checks_against_measurements": ["On 13 measured peak cross sections of main-group molecules (etchants, CO2 and halides of Si, Ga, Ge and Sn), BEB on Hartree–Fock's levels is off by a mean of 1.54 Å² (20.6%), and it misses the limits that were set beforehand (20% in values, 50% in their differences, and 85% of those with the right sign). Its mean signed error is -9.8%, and its largest is 3.71 Å². Its differences between related molecules are 38% off, and 10 of the 11 that are clearly not zero have the right sign. On those 13, BEB on G₀W₀'s levels is off by 22.7%, and misses the limits too. On 7 more (alcohols, oxides of nitrogen and C2H2), which are too few to judge, the two are off by 12.5% and 20.6%, or 16.1% and 19.5% with a rough value for SiMe4.", "The rates, and the cross sections away from the peak, aren't checked.", "On 240 measured photoelectron bands up to 20 eV, of 50 small closed-shell molecules with no metal (matched in order), G₀W₀ is off by a mean of 0.24 eV (1.6%) and at most 1.0 eV, which passes the limit of 3% that was set beforehand. On 58 measured first bands of closed shells, many with heavy atoms, G₀W₀ is off by a mean of 0.15 eV (1.3%) and at most 0.5 eV, which passes the limit of 3% that was set beforehand. Radicals' aren't checked.", "On 16 measured polarisabilities (of hydrides, halides, three metallocenes and OsO4), ωB97M-V is off by a mean of 0.31 Å³ (3.6%), which passes the limit of 6% that was set beforehand, as do its trends. It had no case like this one, so this counts as unchecked."], "vertical_ionisation_energy_eV": {"ωB97M-V": 9.27, "PBE0-D3(BJ)": 9.23, "r²SCAN-D4": 9.12, "B2GP-PLYP-D3(BJ)": 9.34}, "Hartree–Fock_orbitals_[binding_eV,kinetic_eV,electrons]": [[9.8, 37.6, 2, "moved to the ionisation energy"], [12.0, 71.2, 2], [13.7, 56.0, 2], [14.3, 51.1, 2], [14.4, 86.6, 4], [14.7, 95.6, 2], [14.9, 42.6, 2], [15.2, 35.9, 2], [15.8, 29.6, 2], [15.9, 46.4, 2], [16.6, 32.6, 2], [16.9, 47.0, 2], [17.2, 34.4, 2], [18.5, 86.4, 2], [18.6, 44.0, 2], [20.2, 122.3, 2], [21.7, 288.5, 6], [21.9, 170.1, 2], [22.1, 227.2, 2], [22.9, 127.7, 2], [26.5, 37.8, 2], [28.1, 41.5, 2], [29.5, 45.0, 2], [38.1, 70.2, 4], [39.3, 105.1, 2], [106.1, 150.9, 6], [158.3, 79.0, 2], [307.2, 435.9, 10], [559.8, 794.4, 4], [712.2, 1013.4, 2]], "BEB_cross_section_Å²": {"10 eV": 0.104, "12 eV": 0.399, "15 eV": 1.08, "20 eV": 3.78, "30 eV": 8.75, "50 eV": 13.8, "70 eV": 15.5, "100 eV": 16.0, "200 eV": 13.9, "500 eV": 8.89, "1000 eV": 5.62}, "its_peak": {"eV": 94, "Å²": 16.0}, "BEB_rate_coefficient_for_Maxwellian_electrons_m³_per_s": {"kT = 2 eV": {"value": 2.3e-16, "with_the_methods'_highest_and_lowest_ionisation_energies": [2.2e-16, 2.5e-16]}, "kT = 3 eV": {"value": 1.9e-15, "with_the_methods'_highest_and_lowest_ionisation_energies": [1.9e-15, 2e-15]}, "kT = 5 eV": {"value": 1.4e-14, "with_the_methods'_highest_and_lowest_ionisation_energies": [1.4e-14, 1.4e-14]}, "kT = 10 eV": {"value": 8.6e-14, "with_the_methods'_highest_and_lowest_ionisation_energies": [8.6e-14, 8.7e-14]}}, "on_G₀W₀'s_levels": {"G₀W₀_levels_[binding_eV,kinetic_eV,electrons,make-up]": [[9.4, 43.8, 2, "61% C 2p, 34% O 2p"], [10.4, 87.7, 2, "63% O 2p, 22% C 2p"], [12.1, 59.7, 2, "65% O 2p"], [12.6, 92.3, 4, "90% F 2p"], [13.0, 57.4, 2, "56% O 2p, 28% C 2p"], [13.0, 113.6, 2, "71% F 2p"], [13.6, 42.8, 2, "42% C 2p, 32% O 2p"], [14.1, 42.7, 2, "57% C 2p, 29% H 1s"], [14.6, 52.3, 2, "46% C 2p"], [14.8, 33.6, 2, "53% C 2p, 34% H 1s"], [15.2, 46.1, 2, "51% C 2p, 34% O 2p"], [15.5, 40.9, 2, "56% C 2p, 22% H 1s"], [15.8, 57.3, 2, "56% C 2p"], [16.2, 180.0, 2, "48% Zn 3d"], [16.7, 178.9, 2, "51% Zn 3d, 23% C 2p"], [17.0, 221.4, 2, "68% Zn 3d"], [17.4, 274.0, 4, "90% Zn 3d"], [17.5, 163.0, 2, "48% Zn 3d, 21% C 2p"], [18.2, 134.5, 2, "38% Zn 3d, 28% C 2p"], [18.9, 79.7, 2, "43% O 2p"], [20.0, 53.6, 2, "34% C 2p, 27% C 2s"], [23.2, 38.6, 2, "44% C 2s, 31% C 2p"], [24.5, 41.9, 2, "47% C 2s, 22% C 2p"], [25.3, 45.9, 2, "54% C 2s, 22% C 2p"], [32.3, 72.9, 4, "54% O 2s"], [33.5, 101.8, 2, "83% F 2s"], [90.4, 150.2, 6, "100% Zn 3p", "DFT's"], [137.7, 78.6, 2, "100% Zn 3s", "DFT's"], [281.0, 435.5, 10, "99% C 1s", "DFT's"], [523.5, 793.8, 4, "100% O 1s", "DFT's"], [671.1, 1012.9, 2, "100% F 1s", "DFT's"]], "BEB_cross_section_Å²": {"10 eV": 0.0669, "12 eV": 0.418, "15 eV": 1.6, "20 eV": 4.96, "30 eV": 10.5, "50 eV": 15.9, "70 eV": 17.8, "100 eV": 18.2, "200 eV": 15.8, "500 eV": 10.2, "1000 eV": 6.45}, "its_peak": {"eV": 94, "Å²": 18.2}, "BEB_rate_coefficient_for_Maxwellian_electrons_m³_per_s": {"kT = 2 eV": 2.8e-16, "kT = 3 eV": 2.5e-15, "kT = 5 eV": 1.8e-14, "kT = 10 eV": 1e-13}, "agreement": "Its first level, at 9.45 eV, is 2% above ωB97M-V's vertical ionisation energy. Its peak is 14% above that on Hartree–Fock's levels, and its rate at kT = 3 eV is 28% above theirs."}, "in_ωB97M-V": {"dipole_moment_D": 6.21, "mean_polarisability_Å³": 13.6}, "atoms_in_ωB97X-D3(BJ)_Å": "Zn 0.000 0.000 0.000; F -1.320 -0.603 1.029; C 0.864 2.763 -3.046; C 1.063 1.675 -2.022; O 0.014 1.358 -1.364; C 2.337 1.099 -1.858; C 2.669 0.083 -0.943; C 4.085 -0.430 -0.882; O 1.861 -0.472 -0.122; H 1.782 2.996 -3.600; H 0.502 3.668 -2.534; H 0.076 2.450 -3.748; H 3.137 1.473 -2.497; H 4.078 -1.514 -1.077; H 4.471 -0.286 0.138; H 4.747 0.070 -1.601", "run_times": ["ωB97X-D3(BJ) relaxations of a neutral species, with its vibrations, and its single points in four functionals and with spin–orbit coupling, and its ions at that structure, its Hartree–Fock orbitals and its dipole in small fields, in PySCF (16 atoms): 804 s on 8 vCPUs (AMD EPYC).", "ωB97X-D3(BJ) single points of a neutral and its cation, with the neutral's Hartree–Fock orbitals and G0W0 levels, in PySCF (16 atoms): 147 s on 8 vCPUs (Intel Xeon)."]}